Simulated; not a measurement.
{"formula": "CrNi5Zn4", "space_group": "P4/mmm", "property": "relaxed structure and formation energy", "method": {"name": "r²SCAN", "program": "dft", "known_error": "On magnetic metals in our tests, it missed measured formation enthalpies by 0.08 eV per atom and volumes by 2% on average. Its competing phases and elements may have used any of our builds. Put on one zero, their energies agreed within 0.13 meV per atom in nine of ten, but about one magnetic run in fifty ended in another state."}, "notes": ["A learned potential took the relaxation's first steps, and DFT finished it. No distortion of lower symmetry was looked for, except any that an order of spins or orbitals brings, so the crystal may be unstable against one.", "The hull is built from a list of measured and predicted phases of these elements, in the same method. Most of those were relaxed by a learned potential and then loosely by DFT, which in a few left the potential's cell as it was.", "In our tests the cohesive energies of 22 transition metals missed by 0.4 eV per atom on average, and a compound carries its elements' errors in proportion.", "The states at the Fermi level are averaged over about 0.1 eV.", "A label such as Ni1 counts that element's sites, in the structure's order.", "The formation energy is relative to antiferromagnetic bcc Cr, ferromagnetic fcc Ni and hcp Zn.", "Our list of phases has no other structure of this formula, so none was compared.", "r²SCAN puts the magnetic metals Cr, Fe and Co too low in energy beside many of their compounds, so one that has been made can seem unstable, most of all where that element is among its competing phases. In our tests, the formation energies of CoSb, Co₂P, Zr₂Co, HfCo₂, FeGe, FeSi and Cr₃Si lay about 0.1 to 0.2 eV per atom above measured ones, but those of Pt's alloys with Cr or Fe (CrPt₃, FePt, FePt₃ and Fe₃Pt) lay about as far below.", "r²SCAN can give a metal moments that are too large, or that the real one lacks, and can choose the wrong order."], "structure": {"cell": {"a": 2.643, "c": 16.618}, "sites": [["Cr", "1a", 0, 0, 0], ["Ni", "1d", 0.5, 0.5, 0.5], ["Ni", "2h", 0.5, 0.5, 0.1039], ["Ni", "2h", 0.5, 0.5, 0.302], ["Zn", "2g", 0, 0, 0.2034], ["Zn", "2g", 0, 0, 0.4011]], "relaxed_in": "r²SCAN", "before_relaxation": {"source": "a calculated one from the Alexandria database", "space_group": "P4/mmm", "cell": {"a": 2.636, "c": 17.126}, "sites": [["Cr", "1a", 0, 0, 0], ["Ni", "1d", 0.5, 0.5, 0.5], ["Ni", "2h", 0.5, 0.5, 0.0969], ["Ni", "2h", 0.5, 0.5, 0.2999], ["Zn", "2g", 0, 0, 0.2002], ["Zn", "2g", 0, 0, 0.3999]]}}, "values": {"formation_energy_eV_per_atom": -0.193, "energy_above_hull_meV_per_atom": 10, "cohesive_energy_eV_per_atom": 3.46, "band_gap_eV": 0.0, "states_at_fermi_level_per_eV_per_atom": 0.47, "unenhanced_sommerfeld_coefficient_mJ_per_K2_per_mol_of_atoms": 1.1, "density_g_per_cm3": 8.68, "volume_Å3_per_atom": 11.61, "magnetic_order": "antiferromagnetic", "kind_of_order_is_decided_in_this_method": true, "net_moment_μB_per_formula_unit": 0.0, "dimensions_of_bonding": 3, "is_polar": false, "nearest_neighbours_Å": {"Ni–Zn": 2.49, "Cr–Ni": 2.54}, "neighbours": {"Cr": "8 Ni at 2.54 Å and 4 Cr at 2.64 Å [cuboctahedron]", "Ni1": "8 Zn at 2.49 Å and 4 Ni at 2.64 Å [cuboctahedron]", "Ni2": "4 Zn at 2.49 Å, 4 Cr at 2.54 Å and 4 Ni at 2.64 Å [cuboctahedron]", "Ni3": "8 Zn at 2.49 Å and 4 Ni at 2.64 Å [cuboctahedron]", "Zn1": "8 Ni at 2.49 Å and 4 Zn at 2.64 Å [cuboctahedron]", "Zn2": "8 Ni at 2.49 Å and 4 Zn at 2.64 Å [cuboctahedron]"}, "shortest_distances_of_other_pairs_Å": {"Cr–Zn": 3.38}, "lowest_mixture_of_other_formulas": [{"formula": "NiZn", "space_group": "P4/mmm", "share_of_atoms": 0.8, "formation_energy_eV_per_atom": -0.254, "structure_is_from": "the Materials Project"}, {"formula": "Cr", "share_of_atoms": 0.1}, {"formula": "Ni", "share_of_atoms": 0.1}], "energy_above_that_mixture_meV_per_atom": 10}, "run_times": {"relaxation_and_ground_state": ["The learned potential PET-OMat, first guess at the structure, which DFT may not use (10 atoms): 10 s on 4 vCPUs (AMD EPYC).", "r²SCAN single point, 13 runs: from 9 s (10 atoms, 288 k-points, light settings) to 37 s (20 atoms, 144 k-points, spin-polarised, light settings) on 4 vCPUs (AMD EPYC), summing to 4.9 min.", "r²SCAN single point, 13 runs (spin-polarised): from 11 s (20 atoms, 200 k-points, light settings) to 78 s (40 atoms, 288 k-points) on 16 vCPUs (AMD EPYC), summing to 6.0 min.", "r²SCAN relaxation, 11 runs (spin-polarised): from 10 s (10 atoms, 324 k-points, 4 steps) to 87 s (40 atoms, 81 k-points, 10 steps) on 16 vCPUs (AMD EPYC), summing to 8.2 min.", "r²SCAN single point with band energies (20 atoms, 576 k-points, bands at 124 k-points, spin-polarised): 62 s on 16 vCPUs (AMD EPYC).", "Together these used 4.4 vCPU-hours."]}}